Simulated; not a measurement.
{"formula": "BeCl2", "space_group": "Ibam", "property": "relaxed structure and ground state", "method": {"name": "B3LYP", "program": "dft", "in_general": "The crystal is relaxed with density functional theory in a plane-wave PAW code, using B3LYP, a hybrid functional that was fitted to molecules, with a fifth of exact exchange, with spin. DFT starts from a learned potential's guess (PET-MAD or PET-OMat) where that lies near the starting structure, and from the starting structure too where the guess goes far. A few collinear magnetic orders are tried wherever a moment survives, and the relaxation keeps the starting symmetry unless such an order lowers it. All this is at 0 K, for perfectly ordered crystals, without zero-point energy, spin–orbit coupling, a Hubbard U or long-range dispersion forces. Here r²SCAN relaxes each crystal first and searches its magnetic orders. B3LYP then relaxes it again on a coarser k-mesh, and its energy is corrected to the usual mesh by the change that r²SCAN shows between the two. In HSE06, where we tested it, that leaves an error of about 2 meV per atom in an insulator, and up to 20 in a metal. Where both functionals give a crystal no moments and a gap of over 0.15 eV, and r²SCAN shows that the coarser mesh displaces its structure, that is corrected in the same way."}, "caution": "Some of these results are doubtful; see the notes after them.", "structure": {"cell": {"a": 8.987, "b": 16.434, "c": 5.297}, "sites": [["Be", "4a", 0, 0, 0.25], ["Cl", "8j", 0.1218, 0.0666, 0]], "relaxed_in": "B3LYP", "starting_structure": "a measured one from the Crystallography Open Database", "before_relaxation": {"space_group": "Ibam", "cell": {"a": 5.285, "b": 9.807, "c": 5.227}, "sites": [["Be", "4a", 0, 0, 0.25], ["Cl", "8j", 0.207, 0.1117, 0]]}}, "values": {"volume_Å3_per_atom": 65.19, "density_g_per_cm3": 0.68, "formation_energy_eV_per_atom": -1.652, "band_gap_eV": 7.94, "least_direct_gap_eV": 7.94, "magnetic_order": "none"}, "measured": ["The calculation began from the structure of COD 1526848 (Zhurnal Neorganicheskoi Khimii 45, 1619, 2000)."], "notes_on_the_results": {"notes": ["Relaxed BeCl₂: space group Ibam, 6 atoms in the primitive cell, 65.19 Å³ per atom, 0.68 g/cm³", "Neighbours: Be has 4 Cl at 2.04 Å [BeCl₄ tetrahedron, angles 99 to 115°]. Cl has 2 Be at 2.04 Å (81° apart). The shortest Be–Be distance is 2.65 Å.", "The strongest bonds, judged by their lengths, form chains, and the shortest contact between those is Cl–Cl at 6.97 Å.", "Formation energy: −1.652 eV per atom, from hcp Be (space group P6_3/mmc) and Cl₂ molecules.", "Magnetism: no moments.", "r²SCAN had relaxed the crystal to 23.70 Å³ per atom.", "Band gap (B3LYP): 7.94 eV, direct, at Γ. The valence bands are as high at the zone-boundary point k = (0.5, 0.5, 0), to within 0.01 eV. On this structure r²SCAN's gap is 7.38 eV, and direct. Here k is in the reciprocal axes of the conventional cell."], "on_the_method": {"caveats": ["Its layers, chains or molecules are all but unbound in this functional, so its volume probably depends on where the relaxation stopped."]}}, "run_times": {"this_calculation": ["r²SCAN single point, 3 runs (6 atoms): from 4 s (9 k-points) to 10 s (72 k-points, spin-polarised) on 4 vCPUs, summing to 22 s.", "r²SCAN relaxation, 2 runs (6 atoms): 8 s (245 k-points, 2 steps) and 9 s (72 k-points, 7 steps) on 4 vCPUs (AMD EPYC).", "B3LYP relaxation, 2 runs (6 atoms): 8 s (9 k-points, 2 steps) and 43 s (3×3×3 k-mesh, 21 steps) on 16 vCPUs (AMD EPYC).", "r²SCAN single point with band energies, 2 runs (6 atoms, 24 k-points): 7 s (bands at 21 k-points) and 11 s (bands at 59 k-points) on 4 vCPUs (AMD EPYC).", "B3LYP single point with band energies (6 atoms, 16 k-points, bands at 1 k-point): 28 s on 16 vCPUs (Intel Xeon).", "Together these used 25 vCPU-minutes."]}}